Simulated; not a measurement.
{"formula": "Ca3Ag4In2", "space_group": "C2/m", "property": "surface energy and work function", "of": {"face": "(0 1 0)", "termination": "Ca3Ag4In2, with Ca3Ag4In2 at 2.40 Å beneath it as cut"}, "method": {"name": "r²SCAN on a slab", "program": "dft", "known_error": "In our r²SCAN tests, work functions were 0.2 eV too low on average and up to 0.7 (37 faces of 16 crystals), and five elements' mean surface energies within 21% of measurement; compounds' are untested."}, "notes": ["The surface stress is rough: in our test on one face of a metal, it went from 0.8 to 1.9 N/m with the mesh and the thickness.", "The cut breaks 17.4 Ca–Ag (3.16 to 3.38 Å), 8.7 Ca–In (3.35 to 3.58 Å), 4.3 Ag–In (2.77 Å) and 2.2 Ag–Ag (2.80 Å) bonds per nm², for the two new faces together.", "The slab is bare and stoichiometric. A learned potential (PET-OMat) chose its cut and starting positions, from which r²SCAN relaxed it, with its middle held. A reconstruction may have been missed, and no other thickness was tried."], "structure": {"cell": {"a": 11.248, "b": 4.789, "c": 9.061, "beta": 115.3}, "sites": [["Ca", "2a", 0, 0, 0], ["Ca", "4i", 0.3558, 0, 0.3098], ["Ag", "4i", 0.0802, 0, 0.4147], ["Ag", "4i", 0.2709, 0, 0.934], ["In", "4i", 0.3488, 0, 0.6802]], "relaxed_in": "r²SCAN", "starting_structure": "a calculated one from the Alexandria database", "slab": {"atoms": 45, "thickness_A": 12.0, "surface_cell": {"a": 9.06, "b": 11.02, "gamma": 67.3}}}, "values": {"surface_energy_J_per_m2": 0.8, "work_function_eV": 3.6, "tensile_surface_stress_averaged_over_directions_N_per_m": 0.4, "outer_atoms_move_out_from_slab_middle_A": {"Ag": -0.07, "In": 0.09, "Ca": {"least": -0.49, "greatest": -0.07}}}, "ground_state": {"method": "r²SCAN", "program": "dft", "energy_above_hull_meV_per_atom": 38, "magnetic_order": "none"}, "notes_on_the_results": {"notes": ["Relaxing forms new Ag–Ag bonds of 2.89 Å in place of severed ones."]}, "run_times": {"this_property": ["The learned potential PET-OMat, first guess at the structure, which DFT may not use (9 atoms): 17 s on 4 vCPUs (AMD EPYC).", "The learned potential PET-OMat, screening and relaxations of candidate slabs, 3 runs (at most 112 atoms): from 57 s (1 face) to 4.5 min (15 faces) on 16 vCPUs (AMD EPYC), summing to 6.9 min.", "r²SCAN relaxation in a fixed cell, 4 runs (cell with vacuum): from 38 s (18 atoms, 64 k-points, 4 steps) to 1.8 min (54 atoms, 24 k-points, 8 steps) on 16 vCPUs (AMD EPYC), summing to 3.9 min.", "r²SCAN single point, 8 runs: from 20 s (18 atoms, 144 k-points, cell with vacuum) to 2.4 min (54 atoms, 48 k-points, cell with vacuum) on 16 vCPUs (AMD EPYC), summing to 6.6 min.", "Together these used 4.6 vCPU-hours.", "These runs were for 4 cuts of its faces together."]}}